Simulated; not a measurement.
{"formula": "C12H9ClN4Pt", "space_group": "C2/c", "property": "band gap", "method": {"name": "HSE06, without phonons or spin–orbit coupling, but for the values that name the coupling", "program": "dft", "known_error": ""}, "notes": ["If this gap lies between the filled and the empty d levels of Pt, excitations within that shell can absorb light far below it.", "The change that spin–orbit coupling makes to the gap is from HSE06 made self-consistent with it.", "Coordinates of k are in the reciprocal axes of the conventional cell."], "structure": {"cell": {"a": 10.36, "b": 14.709, "c": 7.618, "beta": 100.35}, "sites": [["Pt", "4e", 0, 0.1102, 0.25], ["C", "4e", 0, 0.7944, 0.25], ["C", "4e", 0, 0.9807, 0.25], ["C", "8f", 0.1032, 0.0658, 0.699], ["C", "8f", 0.1046, 0.1602, 0.6958], ["C", "8f", 0.1397, 0.4319, 0.931], ["C", "8f", 0.1885, 0.4827, 0.4045], ["C", "8f", 0.2315, 0.3702, 0.8865], ["N", "8f", 0.1695, 0.0856, 0.1649], ["N", "8f", 0.1967, 0.0056, 0.6525], ["H", "4e", 0, 0.7209, 0.25], ["H", "8f", 0.0511, 0.4152, 0.9792], ["H", "8f", 0.1506, 0.4151, 0.4175], ["H", "8f", 0.1834, 0.1976, 0.6523], ["H", "8f", 0.2322, 0.297, 0.8883], ["Cl", "4e", 0, 0.2753, 0.25]], "relaxed_in": "r²SCAN+rVV10", "starting_structure": "a measured one from the Crystallography Open Database"}, "values": {"band_gap_eV": 3.52, "gap_type": "direct", "valence_top_at": "zone-boundary point k = (0, 1, 0)", "conduction_bottom_at": "zone-boundary point k = (0, 1, 0)", "least_direct_gap_eV": 3.52, "band_gap_with_spin_orbit_eV": 3.4, "least_direct_gap_with_spin_orbit_eV": 3.4}, "ground_state": {"method": "r²SCAN+rVV10", "program": "dft", "energy_above_hull_meV_per_atom": 281, "band_gap_eV": 2.77, "band_gap_with_spin_orbit_eV": 2.64, "magnetic_order": "none"}, "run_times": {"this_property": ["HSE06 single point with band energies (54 atoms, 3×3×3 k-mesh, bands at 5 k-points): 1.8 min on 32 vCPUs (Intel Xeon).", "HSE06 single point (54 atoms, 8 k-points): 16 s on 16 vCPUs (AMD EPYC).", "HSE06+SOC single point (54 atoms, 8 k-points): 4.0 min on 16 vCPUs (Intel Xeon).", "Together these used 2.1 vCPU-hours."]}}